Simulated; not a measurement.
{"formula": "K2NaRuF6", "space_group": "P2_1/c", "property": "phonon spectrum", "method": {"name": "harmonic phonons by finite displacements in r²SCAN", "program": "The DFT code for the forces and phonopy 4.13 for the interpolation, with our own scripts for the force constants and sums", "known_error": "In our tests of r²SCAN on magnetic insulators, mostly with a U, the highest optical frequency at Γ, without any longitudinal shift, was typically 1% from the measured one and at worst 35% (17 crystals), and the entropy, which lacks the spins' part, up to 22% too low (4)."}, "notes": ["The force constants are from frozen waves at 8 distinct wavevectors, on a superlattice that is at least 11 Å across.", "Its magnetic state has less symmetry than its space group, as has any distortion that comes with it, which can split modes, and where it makes two kinds of one named point, the softer is listed.", "The LO–TO splitting is from Born charges and ε∞ found by perturbation theory with PBEsol+U, on the crystal as relaxed in PBEsol+U, with a U of 3.5 eV on Ru, so the longitudinal modes and the highest frequency are less sure than the rest.", "The optical frequencies at Γ are without the shift of the longitudinal modes.", "The sums over the modes are given whether or not the crystal survives to each temperature, and leave out anharmonicity, thermal expansion and the spins' part.", "An instability between the calculated wavevectors could be missed, as could a weak one to a uniform strain.", "The Debye temperature is that of a Debye spectrum with the same mean frequency, and can lie far from the usual one, which rests on the sound waves.", "The dispersion's lines are in the reciprocal axes of the conventional cell, and run from Γ up to the wave that doubles the primitive cell. A point with * is interpolated, which is least sure for the lowest branches, and can make a real mode imaginary. At ζ = 0 the longitudinal modes have their shift for that direction. The moments make some equivalent directions unlike. Each line is only one of those, and its indices don't say which.", "Wavevectors q are in the reciprocal axes of the conventional cell.", "The remaining notes are on the crystal's structure and ground state.", "r²SCAN can choose the wrong magnetic order, or give one to a crystal that really has none."], "caution": "The crystal's structure or ground state is in some doubt; see the notes after the results.", "structure": {"cell": {"a": 5.848, "b": 5.846, "c": 10.353, "beta": 124.48}, "sites": [["K", "4e", 0.2498, 0.0116, 0.75], ["Na", "2a", 0, 0, 0], ["Ru", "2d", 0.5, 0, 0.5], ["F", "4e", 0.242, 0.0016, 0.2608], ["F", "4e", 0.2346, 0.6964, 0.0096], ["F", "4e", 0.3135, 0.2248, 0.0096]], "relaxed_in": "r²SCAN", "starting_structure": "a calculated one from the Open Quantum Materials Database"}, "values": {"has_imaginary_modes": false, "highest_frequency_cm-1": 582, "optical_frequencies_at_gamma_cm-1": [24, 25, 58, 76, 77, 78, 78, 83, 83, 91, 102, 111, 115, 118, 124, 125, 127, 128, 131, 134, 152, 154, 177, 183, 184, 191, 192, 194, 196, 211, 212, 213, 225, 226, 228, 228, 229, 230, 242, 274, 274, 280, 280, 283, 295, 474, 487, 496, 497, 501, 501, 522, 523, 525, 526, 566, 566], "highest_longitudinal_frequency_at_gamma_cm-1": 582, "frequencies_at_zone_boundary_cm-1": {"q = (0, 0, 1/2)": [40, 40, 40, 40, 63, 63, 76, 76, 78, 78, 86, 86, 91, 91, 100, 100, 116, 116, 126, 126, 127, 127, 168, 168, 169, 169, 179, 179, 194, 194, 195, 195, 220, 220, 221, 221, 227, 228, 230, 230, 237, 237, 274, 274, 277, 277, 282, 282, 483, 483, 497, 497, 523, 523, 524, 524, 533, 533, 567, 567], "q = (1/2, 0, 0)": [44, 53, 66, 68, 75, 75, 77, 77, 80, 87, 90, 91, 92, 101, 116, 121, 124, 124, 125, 127, 135, 136, 138, 143, 171, 173, 185, 189, 190, 192, 203, 205, 209, 209, 224, 226, 231, 235, 242, 242, 247, 247, 248, 250, 273, 273, 273, 277, 483, 485, 486, 486, 508, 508, 511, 512, 568, 569, 574, 576], "q = (0, 1/2, 1/2)": [46, 46, 72, 72, 77, 77, 79, 79, 85, 85, 91, 91, 92, 92, 123, 123, 124, 124, 126, 126, 135, 135, 137, 137, 173, 173, 188, 188, 191, 191, 202, 202, 209, 209, 226, 226, 233, 233, 242, 242, 247, 247, 248, 248, 273, 273, 275, 275, 484, 484, 485, 485, 508, 508, 512, 512, 568, 568, 575, 575], "q = (1/2, 1/2, 1/2)": [54, 54, 59, 59, 77, 77, 78, 78, 85, 85, 90, 90, 101, 101, 109, 109, 119, 119, 121, 121, 125, 125, 156, 156, 165, 165, 189, 189, 199, 199, 206, 206, 212, 212, 213, 213, 217, 217, 220, 220, 235, 235, 280, 280, 284, 284, 297, 297, 477, 477, 490, 490, 528, 528, 528, 528, 539, 539, 561, 561], "q = (1/2, 0, 1/2)": [59, 59, 63, 63, 72, 72, 74, 74, 78, 78, 84, 84, 99, 99, 108, 108, 121, 121, 123, 123, 132, 132, 157, 157, 172, 172, 187, 187, 190, 190, 204, 204, 210, 210, 224, 224, 231, 231, 237, 237, 245, 245, 251, 251, 274, 274, 286, 286, 480, 480, 492, 492, 508, 508, 512, 512, 565, 565, 576, 576], "q = (0, 1/2, 0)": [60, 60, 63, 63, 72, 72, 76, 76, 78, 78, 87, 87, 98, 98, 106, 106, 122, 122, 124, 124, 133, 133, 154, 154, 175, 175, 188, 188, 190, 190, 203, 203, 210, 210, 223, 223, 231, 231, 238, 238, 244, 244, 251, 251, 274, 274, 286, 286, 480, 480, 492, 492, 508, 508, 512, 512, 564, 564, 575, 575], "q = (1/2, 1/2, 0)": [60, 60, 65, 65, 74, 74, 81, 81, 88, 88, 95, 95, 99, 99, 100, 100, 120, 120, 123, 123, 136, 136, 148, 148, 183, 183, 185, 185, 196, 196, 197, 197, 206, 206, 216, 216, 217, 217, 221, 221, 242, 242, 267, 267, 291, 291, 291, 291, 483, 483, 483, 483, 533, 533, 533, 533, 534, 534, 561, 561]}, "dispersion_cm-1": {"(ζ, 0, 0)": {"ζ = 0": [0, 0, 0, 24, 25, 58, 76, 77, 78, 78, 83, 91, 93, 102, 111, 115, 118, 125, 127, 128, 129, 131, 152, 153, 154, 177, 183, 184, 191, 192, 194, 196, 211, 212, 213, 225, 228, 228, 229, 229, 242, 253, 274, 275, 280, 281, 284, 295, 474, 496, 497, 499, 501, 501, 522, 525, 526, 566, 566, 572], "ζ = 1/4*": [34, 46, 48, 50, 55, 68, 74, 78, 84, 86, 86, 90, 94, 99, 102, 110, 117, 123, 126, 128, 129, 136, 145, 152, 167, 176, 184, 184, 189, 195, 197, 199, 214, 220, 221, 225, 225, 228, 231, 233, 237, 254, 265, 267, 274, 278, 279, 288, 477, 487, 494, 495, 500, 501, 518, 520, 551, 567, 570, 573], "ζ = 1/2": [44, 53, 66, 68, 75, 75, 77, 77, 80, 87, 90, 91, 92, 101, 116, 121, 124, 124, 125, 127, 135, 136, 138, 143, 171, 173, 185, 189, 190, 192, 203, 205, 209, 209, 224, 226, 231, 235, 242, 242, 247, 247, 248, 250, 273, 273, 273, 277, 483, 485, 486, 486, 508, 508, 511, 512, 568, 569, 574, 576]}, "(0, ζ, 0)": {"ζ = 0": [0, 0, 0, 24, 25, 58, 76, 77, 78, 78, 83, 91, 99, 102, 111, 115, 120, 123, 127, 128, 131, 134, 144, 152, 154, 177, 183, 185, 191, 192, 195, 196, 212, 212, 213, 226, 227, 228, 229, 230, 242, 254, 274, 275, 280, 283, 283, 295, 474, 487, 496, 497, 501, 501, 523, 525, 526, 566, 566, 582], "ζ = 1/4*": [31, 42, 42, 46, 54, 63, 77, 77, 81, 88, 90, 96, 98, 100, 100, 106, 114, 124, 126, 129, 130, 131, 150, 156, 170, 170, 187, 187, 187, 192, 197, 198, 212, 216, 219, 227, 227, 228, 230, 231, 237, 257, 264, 265, 276, 279, 283, 292, 476, 487, 489, 498, 500, 501, 519, 521, 546, 567, 569, 581], "ζ = 1/2": [60, 60, 63, 63, 72, 72, 76, 76, 78, 78, 87, 87, 98, 98, 106, 106, 122, 122, 124, 124, 133, 133, 154, 154, 175, 175, 188, 188, 190, 190, 203, 203, 210, 210, 223, 223, 231, 231, 238, 238, 244, 244, 251, 251, 274, 274, 286, 286, 480, 480, 492, 492, 508, 508, 512, 512, 564, 564, 575, 575]}, "(0, 0, ζ)": {"ζ = 0": [0, 0, 0, 24, 25, 58, 76, 77, 78, 78, 83, 83, 91, 102, 111, 115, 118, 124, 125, 127, 128, 131, 152, 154, 161, 177, 184, 184, 191, 192, 194, 196, 211, 212, 213, 225, 226, 228, 229, 230, 242, 254, 274, 274, 280, 280, 284, 295, 474, 496, 497, 501, 501, 522, 522, 525, 526, 553, 566, 566], "ζ = 1/4*": [21, 21, 37, 40, 48, 60, 69, 70, 81, 82, 82, 82, 90, 103, 106, 106, 117, 124, 125, 127, 128, 129, 156, 157, 168, 179, 180, 181, 191, 191, 196, 197, 215, 215, 215, 224, 225, 228, 228, 232, 240, 248, 274, 275, 279, 279, 281, 289, 477, 491, 496, 497, 515, 522, 523, 525, 525, 547, 566, 566], "ζ = 1/2": [40, 40, 40, 40, 63, 63, 76, 76, 78, 78, 86, 86, 91, 91, 100, 100, 116, 116, 126, 126, 127, 127, 168, 168, 169, 169, 179, 179, 194, 194, 195, 195, 220, 220, 221, 221, 227, 228, 230, 230, 237, 237, 274, 274, 277, 277, 282, 282, 483, 483, 497, 497, 523, 523, 524, 524, 533, 533, 567, 567]}}, "density_of_states": {"bin_width_cm-1": 40, "percent_of_modes": [1, 12, 16, 12, 12, 16, 8, 4, 0, 0, 0, 1, 10, 4, 5]}, "mean_frequency_cm-1": 233, "mean_frequency_by_element_cm-1": {"K": 111, "Na": 238, "Ru": 250, "F": 270}, "debye_temperature_of_the_mean_frequency_K": 447, "widest_gap_cm-1": 177, "branch_groups": [{"branches": 48, "range_cm-1": [0, 297], "kinetic_energy_percent": {"F": 54, "K": 25, "Na": 12}}, {"branches": 12, "range_cm-1": [474, 582], "kinetic_energy_percent": {"F": 85, "Ru": 14}}], "zero_point_energy_meV_per_atom": 43.4, "vibrational_free_energy_meV_per_atom": {"50 K": 43, "100 K": 39, "200 K": 23, "298 K": -3, "600 K": -123, "1000 K": -341}, "vibrational_entropy_J_per_K_mol_atoms": {"50 K": 3.3, "100 K": 10.0, "200 K": 21.3, "298 K": 29.5, "600 K": 45.7, "1000 K": 58.2}, "isochoric_heat_capacity_J_per_K_mol_atoms": {"50 K": 6.3, "100 K": 13.1, "200 K": 19.3, "298 K": 21.8, "600 K": 24.0, "1000 K": 24.6}, "isochoric_specific_heat_at_298_K_J_per_g_K": 0.69, "mean_on_site_force_constant_N_per_m": {"K": 33, "Na": 82, "Ru": 570, "F": 114}, "rms_displacement_along_one_axis_at_298_K_Å": {"K": 0.154, "Na": 0.105, "Ru": 0.085, "F": 0.153}, "rms_displacement_along_one_axis_at_0_K_Å": {"K": 0.067, "Na": 0.059, "Ru": 0.035, "F": 0.073}, "rms_displacement_by_axis_at_298_K_Å": {"K": {"a": 0.161, "b": 0.162, "c": 0.148}, "Na": {"a": 0.105, "b": 0.104, "c": 0.106}, "Ru": {"a": 0.086, "b": 0.086, "c": 0.085}, "F": {"a": 0.153, "b": 0.154, "c": 0.153}}}, "ground_state": {"method": "r²SCAN", "program": "dft", "energy_above_hull_meV_per_atom": 0, "magnetic_order": "antiferromagnetic", "kind_of_order_is_decided_in_this_method": false}, "notes_on_the_results": {"notes": ["The zone's boundary is listed only where a wave doubles the cell. The softest mode there has 36% of its kinetic energy on K, 33% on F and 25% on Ru.", "The forces are those of its calculated antiferromagnetic order at 0 K.", "The remaining notes are on the crystal's structure and ground state.", "The magnetic order is undecided, since the lowest states are too close to rank with confidence.", "The gap depends on the order: in r²SCAN and on the same k-points, another state, with a net moment of 1.0 μB per formula unit, has a gap that is 0.06 eV narrower.", "Without a U, the gap in r²SCAN of a compound with moments on an open d shell can be several times too narrow.", "The ground state leaves out spin–orbit coupling, which is strong on Ru, and can change or remove the moments, and with them the order and any gap."]}, "run_times": {"this_property": ["r²SCAN single point, 289 runs (spin-polarised): from 51 s (40 atoms, 96 k-points) to 14 min (80 atoms, 48 k-points) on 16 vCPUs, summing to 19 h.", "PBEsol+U single point, 3 runs (40 atoms, spin-polarised): from 8 s (16 k-points) to 89 s (90 k-points) on 16 vCPUs, summing to 2.0 min.", "PBEsol+U search for the lowest filling of the orbitals (40 atoms, 4 k-points, spin-polarised, light settings): 5.3 min on 4 vCPUs (Intel Xeon).", "PBEsol+U relaxation (40 atoms, 16 k-points, spin-polarised, 19 steps): 3.5 min on 16 vCPUs (Intel Xeon).", "PBEsol+U single point with band energies, 2 runs (40 atoms, 90 k-points, spin-polarised): 62 s (bands at 7 k-points) and 2.0 min (bands at 78 k-points) on 16 vCPUs (Intel Xeon).", "PBEsol+U DFPT permittivity and Born charges with their ground state (40 atoms, 36 k-points, further k-points of its own for the field's response, spin-polarised): 3.7 min on 16 vCPUs (AMD EPYC).", "phonopy, phonon spectrum and thermal properties from given force constants (20 atoms): 10 s on 4 vCPUs (AMD EPYC).", "phonopy, phonon density of states from given force constants (20 atoms): 7 s on 4 vCPUs (AMD EPYC).", "phonopy, phonon dispersion from given force constants (20 atoms): 3 s on 4 vCPUs (AMD EPYC).", "Together these used 301 vCPU-hours."]}}